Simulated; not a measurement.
{"formula": "Sb2Se3", "space_group": "C2/m", "property": "pair of antisites", "of": {"defect": "Sb and Se on each other's sites", "charge": 0}, "method": {"name": "r²SCAN+rVV10 supercell, relaxed in a fixed cell", "program": "dft", "known_error": "It wasn't checked against measurement; in seven tests a larger cell changed it by up to 0.34 eV, and may change it by more where the two atoms aren't neighbours or leave their sites."}, "notes": ["Two nearby atoms of unlike elements, from among Sb and Se, were exchanged in a supercell of 60 atoms that repeats every 12.0 Å, and all atoms were relaxed in the fixed cell.", "Only the neutral defect was calculated, though in a crystal with a gap a charged one may cost less.", "An element's sites are numbered in the order in which the structure lists them.", "The values leave out spin–orbit coupling.", "The remaining notes are on the crystal's structure and ground state.", "Without spin–orbit coupling, a narrow gap in r²SCAN+rVV10 of a compound of Sb, Te, Hg or Tl can be too wide as well as too narrow."], "caution": "The crystal's structure or ground state is in some doubt; see the notes after the results.", "values": {"energy_to_exchange_two_nearby_atoms_eV": 1.81}, "structure": {"cell": {"a": 14.096, "b": 4, "c": 9.913, "beta": 96.68}, "sites": [["Sb", "4i", 0.1142, 0, 0.4524], ["Sb", "4i", 0.3044, 0, 0.8632], ["Se", "4i", 0.1245, 0, 0.9616], ["Se", "4i", 0.2761, 0, 0.3452], ["Se", "4i", 0.4689, 0, 0.7088]], "relaxed_in": "r²SCAN+rVV10", "starting_structure": "a guess, made by putting other elements into another crystal's structure, and relaxing or resizing it with learned potentials"}, "ground_state": {"method": "r²SCAN+rVV10", "program": "dft", "energy_above_hull_meV_per_atom": 16, "magnetic_order": "none"}, "notes_on_the_results": {"notes": ["The cheapest pair is Sb1–Se3 (2.74 Å), whose exchange takes 1.81 eV.", "The mean distance to the atoms that were nearest to each site goes from 2.70 to 2.62 Å with Se on Sb1's site (2 Se and 1 Sb, which end at 2.41 to 3.02 Å) and from 2.80 to 2.97 Å with Sb on Se3's site (1 Se and 2 Sb). The only distance that shortens by 0.4 Å or more, to under 3.6 Å, is Sb–Se, from 3.72 to 2.94 Å. One Sb atom moves by 0.7 Å.", "The crystal's gap in r²SCAN+rVV10 is 0.60 eV, and the swap leaves no level deep in it, and no free electrons or holes.", "A learned potential (PET-OMat) gave DFT its first guesses. It also pushed the atoms around this pair to look for other minima, and the lowest that it reached in that way led DFT to a higher form. Also relaxed: Sb1–Se3 (2.74 Å) from a pushed guess, 0.03 eV higher; Sb2–Se1 (2.82 Å), 0.09 eV higher; Sb2–Se3 (2.92 Å), 0.09 eV higher; Sb2–Se1 (2.76 Å), 0.11 eV higher; Sb1–Se2 (2.63 Å), 0.19 eV higher; Sb2–Se2 (3.00 Å), 0.32 eV higher; Sb1–Se1 (4.88 Å) from a pushed guess, 0.70 eV higher; Sb1–Se1 (5.00 Å), 0.74 eV higher; Sb1–Se1 (4.88 Å) from its first guess, 0.74 eV higher; Sb1–Se1 (5.03 Å), 0.82 eV higher. The relaxation kept any symmetry that the pair has, which may be all that stops its atoms from going back.", "The remaining notes are on the crystal's structure and ground state.", "The crystal lies 16 meV per atom above another structure of this formula, a measured one (COD 1537807) in space group Pnma, whose strongest bonds, judged by their lengths, form chains."]}, "run_times": {"this_property": ["The learned potential PET-OMat, relaxations of a supercell with an antisite pair (60 atoms, 9 defect positions): 43 s on 16 vCPUs (Intel Xeon).", "r²SCAN+rVV10 relaxation in a fixed cell, 12 runs (60 atoms, 9 k-points): from 93 s (6 steps) to 2.6 min (11 steps) on 16 vCPUs (AMD EPYC), summing to 23 min.", "r²SCAN+rVV10 single point, 28 runs: from 10 s (10 atoms, 180 k-points) to 2.1 min (60 atoms, 9 k-points, spin-polarised) on 16 vCPUs (AMD EPYC), summing to 41 min.", "r²SCAN+rVV10 single point (10 atoms, 54 k-points): 21 s on 4 vCPUs (AMD EPYC).", "Together these used 17 vCPU-hours.", "Its runs, timed or not, include those on the perfect crystal."]}}